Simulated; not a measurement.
{"formula": "K2Na2P2S6", "space_group": "C2/m", "property": "Bader charges", "method": {"name": "r²SCAN+rVV10, with Bader's analysis of the density", "program": "our DFT code", "known_error": "In our tests on over 100 crystals, our DFT code's and VASP's mean charges of an element differed by 0.01 e in the median, and by about 0.3 e at most, in perchlorates, where our DFT code's match a calculation with all the electrons."}, "notes": ["A Bader charge is not an oxidation state: in a salt it's usually smaller, and in an alloy it also counts how the atoms share the space.", "Our own script averages the atoms' charges, and gives any maximum of the density on a bond between two like atoms of a non-metal or metalloid to those atoms.", "The remaining notes are on the crystal's structure and ground state.", "The gap in r²SCAN+rVV10 is typically 20 to 30% too narrow, by our tests."], "structure": {"cell": {"a": 6.729, "b": 11.407, "c": 8.196, "beta": 107.08}, "sites": [["K", "4g", 0, 0.1866, 0], ["Na", "4h", 0, 0.3355, 0.5], ["P", "4i", 0.0536, 0, 0.6443], ["S", "4i", 0.2097, 0, 0.2817], ["S", "8j", 0.2247, 0.148, 0.7117]], "relaxed_in": "r²SCAN+rVV10", "starting_structure": "a calculated one, made by putting other elements into a structure from the Materials Project or the Crystallography Open Database and relaxing it with the learned potential PET-OMat"}, "values": {"mean_charges_e": {"K": 0.83, "Na": 0.86, "P": 1.36, "S": -1.02}, "mean_basin_volumes_Å3": {"K": 21.6, "Na": 9.4, "P": 11.2, "S": 34.9}}, "ground_state": {"method": "r²SCAN+rVV10", "program": "our DFT code", "energy_above_hull_meV_per_atom": 9, "magnetic_order": "none"}, "notes_on_the_results": {"notes": ["The basins leave out 2% of the cell, where the density is under 0.001 electrons per bohr³."]}, "run_times": {"this_property": ["Our DFT code, r²SCAN+rVV10 single point with Bader charges (12 atoms, 135 k-points): 12 s on 16 vCPUs (Intel Xeon)."]}}